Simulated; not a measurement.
{"formula": "Bi3In5S12", "space_group": "C2/m", "property": "Seebeck coefficient against doping and temperature", "of": {"carriers": "holes"}, "method": {"name": "Boltzmann equation at a constant relaxation time, on HSE06's bands with spin–orbit coupling, as our own script fitted them to its levels and r²SCAN's", "program": "The DFT code and BoltzTraP2 26.3.1", "known_error": "In our only tests with gaps over 1 eV in r²SCAN, on three oxides and TiCoSb, whose gaps reach 2.2 eV, it fell short of all 14 measured coefficients, typically by a third. Our checks add no k-points between the lines that a note describes, so a value can occasionally be off by several times what they show, above all where many bands cross near an edge, as in a supercell."}, "notes": ["Each mass is that of one parabolic band with as many holes and the same conductivity or Seebeck coefficient.", "The values without an axis are for grains of all orientations side by side. In so low a symmetry the axes are the conductivity's principal ones, which are found anew at each doping and temperature.", "While one sign of carrier conducts, the coefficient depends on how the relaxation time changes with energy, and not on its length. The second set of values has scattering in proportion to the density of states, which in doped crystals missed measurements by more, nearly always falling short, and sometimes had the wrong sign.", "The highest power factor is sought among the dopings of 10¹⁷ to 10²¹ per cm³ that give the coefficient the carriers' own sign, and leave the Fermi level within 0.5 eV of the gap.", "Doping only moves the Fermi level in the static crystal's bands, which is crude at 10²¹ per cm³. Phonon drag and polarons are left out, and whether the crystal can be so doped or so heated isn't calculated.", "The remaining notes are on the crystal's structure and ground state.", "With spin–orbit coupling a gap in r²SCAN is usually too narrow, so it needn't be nearer the real one than the gap without."], "caution": "The crystal's structure or ground state is in some doubt; see the notes after the results.", "values": {"net_doping_per_cm3": [1e+18, 1e+19, 1e+20, 1e+21], "seebeck_coefficient_microvolt_per_K": {"300 K": [611, 414, 226, 59], "600 K": [689, 490, 293, 102], "900 K": [731, 533, 335, 144]}, "seebeck_coefficient_with_scattering_by_density_of_states_microvolt_per_K": {"300 K": [528, 332, 150, 48], "600 K": [639, 441, 247, 76], "900 K": [689, 491, 294, 106]}, "seebeck_coefficient_by_axis_microvolt_per_K": {"best conducting": {"300 K": [620, 423, 236, 75], "600 K": [700, 502, 305, 112], "900 K": [740, 541, 343, 149]}, "second": {"300 K": [609, 412, 220, 34], "600 K": [671, 472, 274, 74], "900 K": [706, 508, 309, 112]}, "third": {"300 K": [578, 381, 196, 58], "600 K": [694, 496, 303, 145], "900 K": [774, 576, 380, null]}}, "conductivity_over_relaxation_time_1e18_per_ohm_m_s": {"300 K": [0.011, 0.11, 1.0, 6.3], "600 K": [0.007, 0.07, 0.68, 5.1], "900 K": [0.0052, 0.052, 0.51, 4.1]}, "conductivity_over_relaxation_time_by_axis_1e18_per_ohm_m_s": {"best conducting": {"300 K": [0.016, 0.16, 1.5, 11], "600 K": [0.011, 0.11, 1.1, 8.8], "900 K": [0.0087, 0.087, 0.85, 7.2]}, "second": {"300 K": [0.014, 0.14, 1.3, 6.9], "600 K": [0.008, 0.08, 0.77, 5.0], "900 K": [0.0054, 0.054, 0.52, 3.8]}, "third": {"300 K": [0.0034, 0.033, 0.27, 1.4], "600 K": [0.0018, 0.018, 0.17, 1.3], "900 K": [0.0015, 0.015, 0.15, null]}}, "undoped_seebeck_coefficient_microvolt_per_K": {"900 K": -649}, "undoped_seebeck_coefficient_with_scattering_by_density_of_states_microvolt_per_K": {"900 K": -910}, "undoped_seebeck_coefficient_by_axis_microvolt_per_K": {"best conducting": {"900 K": -802}, "second": {"900 K": -11}, "third": {"900 K": null}}, "undoped_conductivity_over_relaxation_time_1e18_per_ohm_m_s": {"900 K": 5e-05}, "undoped_conductivity_over_relaxation_time_by_axis_1e18_per_ohm_m_s": {"best conducting": {"900 K": 0.00012}, "second": {"900 K": 2.4e-05}, "third": {"900 K": 9.2e-06}}, "undoped_carriers_of_each_sign_per_cm3": {"900 K": 2200000000000000.0}, "fermi_level_below_the_valence_band_top_eV": {"300 K": [-0.12, -0.06, 0.0, 0.1], "600 K": [-0.31, -0.19, -0.07, 0.08], "900 K": [-0.52, -0.34, -0.16, 0.05]}, "conductivity_mass_in_electron_masses": {"300 K": [2.5, 2.5, 2.8, 4.4], "600 K": [4.0, 4.0, 4.2, 5.6], "900 K": [5.4, 5.4, 5.6, 6.8]}, "seebeck_mass_in_electron_masses": {"300 K": [2.5, 2.5, 2.6, 2.0], "600 K": [2.3, 2.3, 2.2, 1.8], "900 K": [2.1, 2.1, 2.1, 1.9]}, "highest_power_factor_over_relaxation_time_1e10_W_per_m_K2_s": {"300 K": 5.6, "600 K": 7.6, "900 K": 9.2}, "doping_at_that_power_factor_per_cm3": {"300 K": 2e+20, "600 K": 3e+20, "900 K": 6e+20}, "seebeck_coefficient_at_that_power_factor_microvolt_per_K": {"300 K": 171, "600 K": 190, "900 K": 187}, "gap_of_these_bands_eV": 1.92}, "structure": {"cell": {"a": 33.423, "b": 3.892, "c": 14.464, "beta": 90.36}, "sites": [["Bi", "4i", 0.1344, 0, 0.4855], ["Bi", "4i", 0.3228, 0, 0.7699], ["Bi", "4i", 0.447, 0, 0.2902], ["In", "2a", 0, 0, 0], ["In", "2c", 0, 0, 0.5], ["In", "4i", 0.0698, 0, 0.22], ["In", "4i", 0.2179, 0, 0.9161], ["In", "4i", 0.3264, 0, 0.2799], ["In", "4i", 0.4022, 0, 0.0059], ["S", "4i", 0.0057, 0, 0.3187], ["S", "4i", 0.0621, 0, 0.9013], ["S", "4i", 0.1144, 0, 0.6816], ["S", "4i", 0.1251, 0, 0.1028], ["S", "4i", 0.193, 0, 0.3482], ["S", "4i", 0.2217, 0, 0.7372], ["S", "4i", 0.2277, 0, 0.0902], ["S", "4i", 0.3185, 0, 0.4591], ["S", "4i", 0.3376, 0, 0.1016], ["S", "4i", 0.397, 0, 0.6897], ["S", "4i", 0.4472, 0, 0.4729], ["S", "4i", 0.4661, 0, 0.8947]], "relaxed_in": "r²SCAN", "starting_structure": "a calculated one from the Materials Project"}, "ground_state": {"method": "r²SCAN", "program": "dft", "energy_above_hull_meV_per_atom": 10, "magnetic_order": "none"}, "notes_on_the_results": {"notes": ["The bands are r²SCAN's, corrected by a fit to HSE06's own levels at 36 k-points. Near the edges the fit misses a point that is left out of it by about 6 meV, on average.", "The bands have a gap of 1.92 eV, against a gap of 1.53 eV in r²SCAN with spin–orbit coupling.", "The sums count the calculated bands' states within 1.2 eV of the band edges, with BoltzTraP2's limit on the Fermi function's argument (fd._FD_XMAX) set to 60. For the second set, our script finds the mean squared velocity at each energy in bins of 0.005 meV, on up to eight randomly shifted k-meshes.", "BoltzTraP2 interpolated the bands from 847 k-points that symmetry leaves distinct, and misses further points near the edges by about 1 meV. The crystal's lattice planes lie up to 16.7 Å apart, so each k-point near a band edge was put on a line of 16 across the zone, at right angles to those planes. As a check, the sums were repeated with lines of half as many, and with a Fourier series that is smoother from one line to the next, each time with other random shifts. That changes the given tables of Seebeck coefficients and conductivities by 5% or less, with a coefficient's size taken as at least 86 μV/K and at most 500. Any that it changes by over 5%, or doesn't give, is null, as is an axis's coefficient wherever its conductivity is. So is any mass or power factor that rests on one, or itself changes by over 10%, or whose best doping isn't settled.", "The undoped values hang on the gap, and the coefficient above all on the assumption that electrons and holes have the same relaxation time. At 900 K they hold only for a perfect crystal, since a real one's defects can outnumber so few carriers. At 300 and 600 K so few carriers cross the gap that they aren't given.", "The remaining notes are on the crystal's structure and ground state.", "The ground state's band edges weren't searched for again with spin–orbit coupling, so its gap with that may be too wide.", "Spin–orbit coupling narrows the gap in r²SCAN little, if at all. In our tests on such compounds of Pb, Bi or Po, that gap was typically 20 to 30% narrower than HSE06's, which may itself be too wide."]}, "run_times": {"this_property": ["r²SCAN+SOC single point with band energies, 7 runs (40 atoms, 20 k-points): from 43 s (bands at 6 k-points) to 2.5 min (bands at 40 k-points) on 16 vCPUs (AMD EPYC), summing to 12 min.", "Gaussian-process model of a hybrid's correction to the bands, 3 runs: 1 to 3 s each on 4 vCPUs (Intel Xeon), summing to 6 s.", "HSE06+SOC single point with band energies, 5 runs (40 atoms, 10 k-points, bands at 6 k-points, light settings): 7.2 to 11 min each on 32 vCPUs (Intel Xeon), summing to 45 min.", "r²SCAN+SOC single point with band energies, 17 runs (40 atoms, 20 k-points): from 2.1 min to 14 min (both of those: bands at 41 k-points) on 16 vCPUs (Intel Xeon), summing to 2.0 h.", "BoltzTraP2, band interpolation and Boltzmann transport, 3 runs (40 atoms, 35 bands): from 18 s (435 irreducible k-points) to 40 s (847 irreducible k-points) on 4 vCPUs (Intel Xeon), summing to 96 s.", "Together these used 60 vCPU-hours."]}}